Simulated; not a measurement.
{"formula": "NH4LiSO4", "space_group": "Pna2_1", "property": "point defect", "of": {"defect": "O vacancy", "site_is_one_of": [["O", "4a", 0.035, 0.9091, 0.4973], ["O", "4a", 0.2303, 0.2825, 0.8949], ["O", "4a", 0.2422, 0.4426, 0.2619], ["O", "4a", 0.2479, 0.5461, 0.8393]]}, "method": {"name": "r²SCAN supercell at one k-point, searched from several starting structures in PBEsol, corrected for its size, and set against HSE06's band edges", "program": "VASP 6.6.1, with our DFT code for the band edges and the permittivity, and pydefect 0.10.1 for the correction", "known_error": "Seven anion vacancies' levels were 0.6 eV from measured ones on average; formation energies were 0.5 eV off for Schottky and Frenkel pairs, nearly all in halides, and a like calculation of neutral oxygen vacancies was 0.8 eV off."}, "notes": ["The remaining notes are on the crystal's structure and ground state.", "The gap in r²SCAN is typically 20 to 30% too narrow, by our tests."], "caution": "Some of these results are doubtful; see the notes after them.", "values": {"stable_charges": null, "transition_levels": null, "formation_energy_with_fermi_level_at_valence_band_top_eV": null, "formation_energy_with_fermi_level_in_mid_gap_eV": null}, "structure": {"cell": {"a": 8.744, "b": 9.087, "c": 5.27}, "sites": [["Li", "4a", 0.1827, 0.0876, 0], ["N", "4a", 0.0037, 0.279, 0.4853], ["H", "4a", 0.0089, 0.8229, 0.9063], ["H", "4a", 0.0305, 0.2682, 0.6732], ["H", "4a", 0.093, 0.333, 0.3957], ["H", "4a", 0.0961, 0.6615, 0.9604], ["S", "4a", 0.203, 0.919, 0.4974], ["O", "4a", 0.035, 0.9091, 0.4973], ["O", "4a", 0.2303, 0.2825, 0.8949], ["O", "4a", 0.2422, 0.4426, 0.2619], ["O", "4a", 0.2479, 0.5461, 0.8393]], "relaxed_in": "r²SCAN", "starting_structure": "a calculated one from the Materials Project"}, "ground_state": {"method": "r²SCAN", "program": "our DFT code", "energy_above_hull_meV_per_atom": 0, "magnetic_order": "none"}, "notes_on_the_results": {"notes": ["Charges from +2 to 0 were calculated, in a supercell of 88 atoms whose images lie 10.2 Å apart. There, at one mean-value k-point, away from Γ, VASP relaxed six defect structures with PBEsol, and then, with r²SCAN, the best at each charge that the defect held. A relaxation stops, often at its first step in the second functional, once it is predicted to gain under 4 meV more in the first or 8 meV in the second, and that gain is counted. One that runs out of steps may have up to 50 meV left. The size correction (after Kumagai and Oba) uses a static permittivity of 7.1 to 10.5 by axis. Of the four sites that O has, only three were calculated.", "The band edges are HSE06's, by our DFT code, 7.2 eV apart. Aligned by the mean electrostatic potential, HSE06's valence-band top lies 0.84 eV below r²SCAN's, and its conduction-band bottom 0.36 eV above r²SCAN's, whose gap is 5.97 eV with the supercell's settings. Unless it is said below, a deep level stays put while those edges move, so its depth changes by that edge's shift.", "The defect's levels aren't settled, since at a charge of +2 the whole cell rearranged. Started from the same rearrangement, the perfect supercell gains nothing that matters in PBEsol, so the rearrangement is the defect's own, and reaches too far for this cell.", "The study goes on without counting those runs of the defect, so none of the numbers below is settled. That leaves no calculated state at a charge of +2, though one there may be stable. It may lie far lower, so any formation energy below may be far too high, and any charge beyond those that were calculated is a guess. As the Fermi level rises through the gap, the defect's charge goes from +1 to 0. (+1/0) lies 1.94 eV above the valence-band top and 5.23 eV below the conduction-band bottom.", "At a charge of +1, with one unpaired electron and 96% of the atoms' spin on one S and three O, its nearest S (at first 1.47 Å away) moves by under 0.05 Å on average. At a charge of 0, its nearest S (at first 1.47 Å away) moves about 0.25 Å inwards.", "Formation energy, not settled: 1.22 eV with the Fermi level in mid-gap (−0.72 eV at the valence-band top and 1.22 eV at the conduction-band bottom), with a chemical potential, counted from the element at 0 K, of −1.87 eV for O, in equilibrium with elemental S, solid (H₅O₂)₂(SO₄) from the Materials Project, solid (H₅O₂)₂(SO₄)·4H₂O from the Materials Project and solid Li₂SO₄·H₂O from the Materials Project. By these energies the crystal can't form from H₂, N₂ and O₂ at 1000 K and 1 bar (−0.71 eV for H, −1.03 eV for N and −1.10 eV for O), so the growth that needs the least of those gases is taken, whether or not it is the best. Where the energy is below zero, the defect would form until it had moved the Fermi level.", "At a charge of +1 the defect can capture an electron from the conduction-band bottom, which frees 5.23 eV. Its luminescence isn't settled, since its levels aren't, so these numbers are only for information. The atoms then move, by 5.2 amu^½ Å in mass-weighted distance, and give 2.20 eV to phonons, so the emission peaks at 3.03 eV. Of that relaxation, 0.67 eV is the correction for the cell's size, mostly for the ions' polarisation beyond it. The motion and its forces are only those within the cell. By the forces that set off that motion, the phonons' mean energy is 96 meV, and so the Huang–Rhys factor is 23. That makes the band 1.08 eV wide at half its height in the cold, and 1.11 eV at 300 K. The two states' parabolas cross 1.0 eV up, which is the classical barrier to capture without light. Any error in HSE06's gap passes into these energies.", "At a charge of +2 at least one starting structure didn't settle, or rearranged the whole cell, and is left out. It didn't settle on every site, so a lower one may have been missed. No run was made at a negative charge, since the search stops where PBEsol shows no level of the defect's own for more electrons, so such a state isn't ruled out.", "These further numbers aren't settled. A state at a charge of +2 isn't counted, since the whole cell rearranged. If it is counted, then by r²SCAN's own states, at +2, +1 and 0, (+2/0) lies 2.09 eV above the valence-band top.", "Another form of this crystal is 3 meV per atom lower, so this one may be unstable to a distortion that this supercell can't hold."]}, "run_times": {"this_property": ["Our DFT code, r²SCAN single point (44 atoms, 24 k-points): 18 s on 4 vCPUs (AMD EPYC).", "Our DFT code, r²SCAN single point (44 atoms, 90 k-points): 10 s on 16 vCPUs (AMD EPYC).", "Our DFT code, HSE06 single point (44 atoms, 18 k-points): 84 s on 16 vCPUs (AMD EPYC).", "Our DFT code, r²SCAN single point with band energies (44 atoms, 54 k-points, bands at 4 k-points): 12 s on 16 vCPUs (Intel Xeon).", "Our DFT code, r²SCAN DFPT Γ-point phonons, permittivity and Born charges with their ground state (44 atoms, 24 k-points, further k-points of its own for the field's response): 91 s on 16 vCPUs (AMD EPYC).", "pydefect, finite-size charge corrections, 8 runs: 2 to 3 s each on 4 vCPUs (AMD EPYC), summing to 22 s.", "Its runs, timed or not, include those on the perfect crystal, and any on an element, but not those behind its hull of competing phases."]}}